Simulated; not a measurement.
{"conductor": "NbAs (TaAs type)", "space_group": "I4_1md (109)", "shape": "a free-standing wire along [100]", "atoms_in_the_bare_cut's_repeat": "Nb12As12", "nominal_diameter_nm_at_r²SCAN's_lattice": 1.25, "series": ["The wires of NbAs (TaAs type) along [100]", "Conductors' bare wires of about 1.25 nm in diameter"], "about": "The ballistic conductance counts the channels that are open along the current, with the atoms at rest. It's the most that this perfect periodic structure could pass, with ideal contacts, and isn't a resistivity: a real line conducts far less once it's longer than a mean free path, and roughness can scatter its surface's states most.", "method": "Plane-wave PAW DFT in VASP, in r²SCAN, PBEsol, RPBE and PBEsol+SOC, at 450 eV, with the datasets As and Nb_pv, about 11 Å of vacuum and no dipole correction. The structure is r²SCAN's, and in PBEsol and RPBE it's scaled evenly to that method's own bulk volume, without being relaxed again. PBEsol+SOC adds spin–orbit coupling to PBEsol's converged potential, without further self-consistency. The self-consistent run, which gives the work function, has a Gaussian smearing of 0.06 eV, and k-points that span 60 Å or more. In its fixed potential we took the bands and their slopes at 69 k-points in r²SCAN, on a mesh that is 3 times as fine near the Fermi level. Our own script then continued each level linearly across its cell of that mesh, found the chemical potential at 300 K, and averaged the number of open channels over the electrons' energies. The bulk's values are calculated likewise, along the same direction, with our tests' finer mesh and shorter step, which may still leave them a few per cent too high. The nominal diameter and cross-section are those of a cylinder that holds the conductor's atoms at the bulk's mean volume for an atom. The excess energy is at 0 K, over as much of the bulk crystal as its atoms make. 1 fΩ m² is 10⁻¹⁵ Ω m², and one quantum is 77.5 µS.", "structure_found_by": "Of the round cuts of about this diameter through the crystal, we took the one that breaks the fewest bonds for its girth and keeps near the formula, by a count of bonds and not by DFT. It keeps r²SCAN's bulk lattice along its axis, in the shortest repeat. PBEsol relaxed all its atoms, both as cut and from a shaken start with no symmetry. The shaken one ended 3.284 eV lower, and r²SCAN then relaxed that. Longer repeats and other packings weren't searched, so it needn't be the lowest form, and a real wire might reconstruct or break up. r²SCAN's relaxation has 0.1 eV of smearing, and k-points that span 40 Å or more. With those it also tried a start with parallel moments and one with mixed signs. The cell is 0.008 eV lower with moments, so it was relaxed again with them, and the other methods start from those. Each method's final run also started from larger moments, whose state is taken, with no further relaxation, if it's over 3 meV lower. r²SCAN was also searched again with its final run's settings, from parallel and mixed moments, and the lowest settled state is taken if it's over 3 meV lower, in that method alone and with no further relaxation. Another magnetic order may be lower still.", "tests": "Our sums gave free electrons' exact conductance within 1% in one, two and three dimensions, but they can miscount at a node or a small gap, usually upwards, unless the mesh there is very fine. Several metals' bulk conductances are within about 1% of those that a second code, our DFT code, gave by another method, and CoSi's and CuAl2's within 3%. A finer mesh moved most tested bulks' by at most about 1%. In six wires, of Cu, Ru, Mo, NiAl, CoSi and NbAs, a cutoff of 600 eV, 5 Å more vacuum or denser k-points in the self-consistent run moved r²SCAN's conductance by at most 1.3%, its excess energy by 0.2% and its work function by 0.09 eV (2%). Two other settings matter more. ", "lab_check": "The conductance hasn't been checked against measurements. The work functions missed our check, on 24 clean faces of ten elements, in films of 1.5 nm or more, against Derry, Kern and Worth's recommended values (as arXiv:1902.07811 quotes them). On average r²SCAN's were 0.28 eV (5.9%) off, PBEsol's 0.20 eV (4.2%) and RPBE's 0.41 eV (8.7%), mostly too low, where our mark was 5%. Their changes between faces were 38 to 43% off, against a mark of 35%, though about 89% had the right sign.", "doubts": ["Some of these results are doubtful; see the notes after them."], "results": {"r²SCAN": {"ballistic_conductance_along": {"[100]": {"in_quanta_of_2e2_over_h": 3.8, "per_area_of_the_cross_section_per_fOhm_m2": 0.24, "the_bulk's_per_fOhm_m2": 0.0468, "over_the_bulk's": 5.13, "quanta_with_the_chemical_potential_shifted_by_eV": {"-0.2": 4.17, "-0.1": 3.79, "+0.1": 3.17, "+0.2": 2.65}, "percent_in_the_up_spin": 67, "conductivity_over_the_bulk's_if_all_states_had_one_lifetime": 2.67}}, "density_of_states_at_the_chemical_potential_per_eV_and_atom_of_the_conductor": 0.459, "the_bulk's_density_of_states": 0.0445, "work_function_eV": 4.4, "excess_energy_eV_per_atom": 0.577, "excess_energy_per_nominal_surface_J_m2": 1.63, "moments_in_the_atoms'_spheres_muB": {"least": -0.06, "most": 0.33, "sum": 0.62}}, "PBEsol": {"lengths_scaled_by": 0.9915, "ballistic_conductance_along": {"[100]": {"in_quanta_of_2e2_over_h": 3.91, "per_area_of_the_cross_section_per_fOhm_m2": 0.251, "the_bulk's_per_fOhm_m2": 0.0501, "over_the_bulk's": 5.01, "quanta_with_the_chemical_potential_shifted_by_eV": {"-0.2": 4.54, "-0.1": 2.8, "+0.1": 2.68, "+0.2": 2.75}, "conductivity_over_the_bulk's_if_all_states_had_one_lifetime": 1.85}}, "density_of_states_at_the_chemical_potential_per_eV_and_atom_of_the_conductor": 0.744, "the_bulk's_density_of_states": 0.0483, "work_function_eV": 4.39, "excess_energy_eV_per_atom": 0.641, "excess_energy_per_nominal_surface_J_m2": 1.84, "moments_in_the_atoms'_spheres_muB": "none"}, "RPBE": {"lengths_scaled_by": 1.0074, "ballistic_conductance_along": {"[100]": {"in_quanta_of_2e2_over_h": 4.18, "per_area_of_the_cross_section_per_fOhm_m2": 0.26, "the_bulk's_per_fOhm_m2": 0.0495, "over_the_bulk's": 5.26, "quanta_with_the_chemical_potential_shifted_by_eV": {"-0.2": 4.42, "-0.1": 3.15, "+0.1": 2.98, "+0.2": 2.75}, "conductivity_over_the_bulk's_if_all_states_had_one_lifetime": 2.19}}, "density_of_states_at_the_chemical_potential_per_eV_and_atom_of_the_conductor": 0.746, "the_bulk's_density_of_states": 0.0529, "work_function_eV": 4.21, "excess_energy_eV_per_atom": 0.478, "excess_energy_per_nominal_surface_J_m2": 1.33, "moments_in_the_atoms'_spheres_muB": "none"}, "PBEsol+SOC": {"lengths_scaled_by": 0.9915, "ballistic_conductance_along": {"[100]": {"in_quanta_of_2e2_over_h": 3.75, "per_area_of_the_cross_section_per_fOhm_m2": 0.241, "the_bulk's_per_fOhm_m2": 0.0419, "over_the_bulk's": 5.74, "quanta_with_the_chemical_potential_shifted_by_eV": {"-0.2": 4.37, "-0.1": 2.92, "+0.1": 2.7, "+0.2": 2.66}, "conductivity_over_the_bulk's_if_all_states_had_one_lifetime": 2.3}}, "density_of_states_at_the_chemical_potential_per_eV_and_atom_of_the_conductor": 0.732, "the_bulk's_density_of_states": 0.0473}}, "agreement_on_the_conductance_per_area": {"[100]": {"range_across_methods_as_percent_of_their_mean": 8, "it_is": "above the bulk's in every method"}}, "inside_the_wire": {"about": "In r²SCAN. The shares of the conductance along [100] weigh each state by its projections on the atoms' spheres, which favour d orbitals.", "a_bond_joins_atoms_of_the_ideal_cut_within_A": 3.16, "percent_of_the_bulk's_bonds_lost": 18, "mean_change_in_a_bond's_length_percent": 3.9, "widest_distance_across_between_nuclei_A": 12.1, "percent_of_atoms_that_lost_a_bond": 50, "percent_of_the_conductance_on_those": 56}, "structure_in_r²SCAN": {"repeat_A": [[3.4692, 0.0, 0.0]], "currents'_directions": {"[100]": [1.0, 0.0, 0.0]}, "atoms_A": [["As", 1.37, 6.766, 9.061], ["Nb", 1.368, 5.019, 11.072], ["Nb", -0.364, 5.073, 7.978], ["As", -0.367, 6.756, 12.07], ["As", 1.37, 3.326, 8.961], ["Nb", 1.369, 8.539, 11.002], ["Nb", -0.364, 8.482, 8.036], ["As", -0.368, 3.176, 11.979], ["As", 1.372, 5.028, 5.851], ["Nb", 1.368, 6.481, 13.986], ["As", 1.368, 10.382, 8.753], ["Nb", 1.367, 1.581, 10.786], ["As", 1.372, 8.839, 5.909], ["Nb", 1.366, 3.768, 13.803], ["Nb", -0.364, 1.626, 7.951], ["As", 1.365, 10.841, 12.616], ["Nb", -0.363, 6.966, 5.701], ["As", -0.369, 4.922, 15.369], ["Nb", -0.363, 3.09, 5.736], ["As", 1.36, 8.606, 15.451], ["As", 1.371, 1.131, 5.968], ["Nb", 3.097, 9.03, 13.577], ["As", 3.101, -0.073, 9.937], ["Nb", 3.101, 10.642, 10.664]], "their_moments_muB": [0.0, 0.0, 0.01, 0.01, 0.0, -0.04, 0.03, 0.0, 0.0, 0.04, 0.01, 0.01, 0.0, 0.0, 0.02, 0.0, 0.0, 0.01, 0.0, 0.0, 0.0, 0.09, 0.0, 0.27]}, "notes_on_the_results": {"doubts": ["An atom moved by 1.9 Å from the ideal cut, so this has partly rebuilt itself, and may no longer have the named faces or the crystal's packing.", "It has moments in r²SCAN, unlike the bulk in these runs. r²SCAN tends to overestimate a metal's moments, so they may be too large or spurious.", "The methods differ by over half on the largest moment, which is part of their spread.", "Its moments gain only 8 meV, on few k-points, and weren't checked on denser ones, which removed some such gains in other wires.", "One of PBEsol's two first relaxations ran out of steps, and might have ended lower."]}, "run_times": ["r²SCAN relaxation of a bulk crystal, in VASP, 2 runs (4 atoms): 49 to 277 s each on 16 vCPUs (AMD EPYC).", "r²SCAN bands of a bulk crystal, in VASP (4 atoms): 8,225 s on 32 vCPUs (AMD EPYC).", "PBEsol relaxation of a bulk crystal, in VASP, 2 runs (4 atoms): 22 to 97 s each on 16 vCPUs (AMD EPYC, Intel Xeon).", "PBEsol bands of a bulk crystal, in VASP (4 atoms): 2,937 s on 32 vCPUs (AMD EPYC).", "RPBE relaxation of a bulk crystal, in VASP, 2 runs (4 atoms): 27 to 112 s each on 16 vCPUs (AMD EPYC, Intel Xeon).", "RPBE bands of a bulk crystal, in VASP (4 atoms): 5,113 s on 32 vCPUs (AMD EPYC).", "PBEsol bands with spin–orbit coupling of a bulk crystal, in VASP (4 atoms): 16,429 s on 32 vCPUs (AMD EPYC).", "PBEsol relaxation of a wire, in VASP, which ended unfinished, 5 runs (24 atoms): 1,443 to 2,330 s each on 32 vCPUs (AMD EPYC, Intel Xeon).", "PBEsol relaxation of a wire, in VASP (24 atoms): 1,806 s on 32 vCPUs (Intel Xeon).", "r²SCAN relaxation of a wire, in VASP, 2 runs (24 atoms): 1,040 to 1,610 s each on 32 vCPUs (Intel Xeon).", "r²SCAN single point of a wire, in VASP, 5 runs (24 atoms): 1,442 to 2,939 s each on 32 vCPUs (AMD EPYC, Intel Xeon).", "r²SCAN bands of a wire, in VASP (24 atoms): 4,198 s on 32 vCPUs (AMD EPYC).", "r²SCAN single point of a bulk crystal, in VASP (4 atoms): 152 s on 16 vCPUs (AMD EPYC).", "PBEsol bands of a wire, in VASP (24 atoms): 2,219 s on 32 vCPUs (AMD EPYC).", "PBEsol single point of a wire, in VASP (24 atoms): 548 s on 32 vCPUs (AMD EPYC).", "PBEsol single point of a bulk crystal, in VASP (4 atoms): 66 s on 16 vCPUs (Intel Xeon).", "RPBE bands of a wire, in VASP (24 atoms): 3,263 s on 32 vCPUs (AMD EPYC).", "RPBE single point of a wire, in VASP (24 atoms): 728 s on 32 vCPUs (Intel Xeon).", "RPBE single point of a bulk crystal, in VASP (4 atoms): 87 s on 16 vCPUs (AMD EPYC).", "PBEsol bands with spin–orbit coupling of a wire, in VASP (24 atoms): 8,391 s on 32 vCPUs (Intel Xeon)."]}